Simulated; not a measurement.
{"formula": "AuAsO2", "space_group": "C2", "property": "spin–orbit splittings at the band edges", "method": {"name": "r²SCAN with spin–orbit coupling", "program": "dft", "known_error": "In our tests on 11 semiconductors with no atom heavier than tellurium, r²SCAN's split-off energies were typically 5% under the measured ones (in Carrier and Wei, arXiv:cond-mat/0403409), while its gaps are usually too narrow, and its spin splittings have had only one test against measurement (Sakano et al., arXiv:1205.3005)."}, "notes": ["The bands, and so the gap, were made self-consistent with spin–orbit coupling, with no atom moved.", "Coordinates of k are in the reciprocal axes of the conventional cell.", "The remaining notes are on the crystal's structure and ground state.", "In our tests on compounds of Rh, Ir, Pd, Pt or Au with oxygen or a halogen, the gap in r²SCAN+rVV10 was typically 30 to 50% narrower than HSE06's, which may itself be too wide.", "With spin–orbit coupling a gap in r²SCAN+rVV10 is usually too narrow, so it needn't be nearer the real one than the gap without."], "structure": {"cell": {"a": 9.937, "b": 4.522, "c": 6.137, "beta": 93.74}, "sites": [["Au", "4c", 0.0062, 0, 0.2652], ["As", "4c", 0.2043, 0.1966, 0.8267], ["O", "4c", 0.1754, 0.4722, 0.0259], ["O", "4c", 0.1978, 0.8565, 0.3525]], "relaxed_in": "r²SCAN+rVV10", "starting_structure": "a calculated one from the Alexandria database"}, "values": {"r²SCAN_gap_without_the_coupling_eV": 1.84, "r²SCAN_gap_with_the_coupling_eV": 1.68, "valence_top_at": "near k = (0, 0, 0.01)", "conduction_bottom_at": "near k = (0.04, 0, 0.01)", "valence_spin_splitting_meV": 11, "valence_spin_splitting_coefficient_α_eV_Å": 0.53, "conduction_spin_splitting_meV": 17, "conduction_spin_splitting_coefficient_α_eV_Å": 0.46}, "ground_state": {"method": "r²SCAN+rVV10", "program": "dft", "energy_above_hull_meV_per_atom": 155, "magnetic_order": "none"}, "notes_on_the_results": {"notes": ["Without the coupling, neither edge is a threefold level that lies clear of the other bands, so no split-off energy is given.", "Spins at the valence edge: the band's two branches lie 11 meV apart. The edge lies 0.011 Å⁻¹ from Γ, where time reversal makes them meet, and 1.7 meV higher than the band there. Near Γ they part by 2αk, with a linear coefficient α of 0.53 eV Å roughly along [0 0 1] and next to nothing across it. The spins keep mostly to one axis, along [3 0 −1]. Their component along it makes up 100% of their squared length, with each direction of k weighted by its splitting squared. Rashba's pattern makes up 46% of the spins' squared length, with the same weights.", "Spins at the conduction edge: the band's two branches lie 17 meV apart. The edge lies 0.029 Å⁻¹ from Γ, where time reversal makes them meet, and 3.1 meV lower than the band there. Near Γ they part by 2αk, with a linear coefficient α of 0.46 eV Å roughly along [1 0 3], 0.10 along [0 1 0], and next to nothing at right angles to both. The edge's offset is partly in a direction with less splitting, and parts the levels only as 0.018 Å⁻¹ would at the largest α. The spins keep mostly to one axis, roughly along [3 0 −1]. Their component along it makes up 95% of their squared length, with each direction of k weighted by its splitting squared. Rashba's pattern makes up 46% of the spins' squared length, with the same weights."]}, "run_times": {"this_property": ["r²SCAN single point, 2 runs (8 atoms): 9 s (72 k-points) and 21 s (288 k-points) on 4 vCPUs (AMD EPYC).", "r²SCAN single point with band energies, 2 runs (8 atoms, 72 k-points): 9 s (bands at 5 k-points) and 21 s (bands at 154 k-points) on 4 vCPUs (AMD EPYC).", "r²SCAN+SOC single point with band energies (8 atoms, 72 k-points, with a search for the band edges over many further k-points): 21 s on 16 vCPUs (AMD EPYC).", "Together these used 9.6 vCPU-minutes."]}}